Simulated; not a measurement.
{"formula": "Ba3AgTa2O9", "space_group": "C2/m", "property": "relaxed structure and formation energy", "method": {"name": "r²SCAN", "program": "dft", "known_error": "On oxides and halides in our tests, it missed measured formation enthalpies by 0.07 eV per atom and volumes by 1% on average. Its competing phases and elements may have used any of our builds. Put on one zero, their energies agreed within 0.13 meV per atom in nine of ten, but about one magnetic run in fifty ended in another state."}, "notes": ["A learned potential took the relaxation's first steps, and DFT finished it. No distortion of lower symmetry was looked for, except any that an order of spins or orbitals brings, so the crystal may be unstable against one.", "The values with spin–orbit coupling rest on a further run, with no atom moved and the spins started along c. All the others leave it out.", "The hull is built from a list of measured and predicted phases of these elements, in the same method. Most of those were relaxed by a learned potential and then loosely by DFT, which in a few left the potential's cell as it was.", "In our tests the cohesive energies of 22 transition metals missed by 0.4 eV per atom on average, and a compound carries its elements' errors in proportion.", "A label such as Ba1 counts that element's sites, in the structure's order.", "The formation energy is relative to fcc Ag, bcc Ba, bcc Ta and O₂ molecules.", "Our list of phases has no other structure of this formula, so none was compared.", "Its gap is called direct or indirect in the zone of the magnetic cell, which is twice as large as the crystal's primitive cell and folds its bands.", "r²SCAN can choose the wrong magnetic order, or give one to a crystal that really has none."], "caution": "Some of these results are doubtful; see the notes after them.", "structure": {"cell": {"a": 10.081, "b": 5.922, "c": 7.281, "beta": 92.61}, "sites": [["Ag", "2a", 0, 0, 0], ["Ba", "2c", 0, 0, 0.5], ["Ba", "4i", 0.3351, 0, 0.8398], ["Ta", "4i", 0.3296, 0, 0.3326], ["O", "2d", 0, 0.5, 0.5], ["O", "4f", 0.25, 0.25, 0.5], ["O", "4i", 0.1622, 0, 0.1908], ["O", "8j", 0.0992, 0.2676, 0.8145]], "relaxed_in": "r²SCAN", "before_relaxation": {"source": "a calculated one from the Alexandria database", "space_group": "P-3m1", "cell": {"a": 5.937, "c": 7.364}, "sites": [["Ag", "1a", 0, 0, 0], ["Ba", "1b", 0, 0, 0.5], ["Ba", "2d", "1/3", "2/3", 0.1596], ["Ta", "2d", "1/3", "2/3", 0.6666], ["O", "3f", 0.5, 0, 0.5], ["O", "6i", 0.1768, 0.8232, 0.8117]]}}, "values": {"formation_energy_eV_per_atom": -2.863, "energy_above_hull_meV_per_atom": 22, "cohesive_energy_eV_per_atom": 6.23, "band_gap_eV": 0.53, "gap_is_direct": false, "least_direct_gap_eV": 0.71, "density_g_per_cm3": 7.84, "volume_Å3_per_atom": 14.47, "magnetic_order": "antiferromagnetic", "kind_of_order_is_decided_in_this_method": true, "net_moment_μB_per_formula_unit": 0.0, "formation_energy_with_spin_orbit_eV_per_atom": -2.862, "band_gap_with_spin_orbit_eV": 0.53, "dimensions_of_bonding": 3, "is_polar": false, "nearest_neighbours_Å": {"Ta–O": 1.9, "Ag–O": 2.1, "Ba–O": 2.84}, "neighbours": {"Ag": "6 O (2 at 2.10 and 4 at 2.34 Å) [AgO₆ octahedron, uneven bonds, angles 85 to 95°]", "Ba1": "12 O (2 at 2.84, 8 at 2.92 and 2 at 2.96 Å) [BaO₁₂ cuboctahedron]", "Ba2": "12 O at 2.86 to 3.16 Å [BaO₁₂ cuboctahedron]", "Ta": "6 O at 1.90 to 2.10 Å [TaO₆ octahedron, uneven bonds]", "O1 and O2": "2 Ta at 2.06 to 2.10 Å (180° apart) and 4 Ba at 2.92 to 3.04 Å", "O3 and O4": "1 Ta at 1.90 to 1.94 Å, 1 Ag at 2.10 to 2.34 Å (Ta–O–Ag 171 to 176°) and 4 Ba at 2.84 to 3.16 Å"}, "shortest_distances_of_other_pairs_Å": {"Ag–Ba": 3.57, "Ba–Ta": 3.59, "Ba–Ba": 3.97}, "lowest_mixture_of_other_formulas": [{"formula": "Ba5Ta4O15", "space_group": "P-3m1", "share_of_atoms": 0.8, "formation_energy_eV_per_atom": -3.315, "structure_is_from": "the Materials Project"}, {"formula": "BaAg2O4", "space_group": "I4_1/a", "share_of_atoms": 0.087, "formation_energy_eV_per_atom": -1.074, "structure_is_by_analogy": true}, {"formula": "BaAgO2", "space_group": "P4/mmm", "share_of_atoms": 0.067, "formation_energy_eV_per_atom": -1.62, "structure_is_from": "the Materials Project"}, {"formula": "BaAg6O4", "space_group": "Pnna", "share_of_atoms": 0.046, "formation_energy_eV_per_atom": -0.687, "structure_is_from": "the Materials Project"}], "energy_above_that_mixture_meV_per_atom": 22}, "notes_on_the_results": {"notes": ["In a separate calculation of its elastic constants at 0 K, a strain lowered the structure's energy, so it came out mechanically unstable. These values are for it undistorted.", "The crystal's relaxation began in space group P-3m1 with 15 atoms in the primitive cell, and didn't keep that symmetry.", "Through its 6 O, Ag shares faces with 8 Ba, and corners with 6 Ta. Through its 12 O, Ba1 shares faces with 2 Ag, 6 Ba and 6 Ta, and corners with 12 Ba. Through its 12 O, Ba2 shares faces with 3 Ag, 6 Ba and 5 Ta, and corners with 12 Ba. Through its 6 O, Ta shares faces with 8 Ba, and corners with 3 Ag and 3 Ta (Ta–O–Ta 180°).", "The starting structure's symmetry leaves electrons in a partly filled degenerate level, so strains that split it were tried too, and led to this state.", "Without a U, the gap in r²SCAN of a compound with moments on an open d shell can be several times too narrow."]}, "run_times": {"relaxation_and_ground_state": ["The learned potential PET-MAD, first guess at the structure, which DFT may not use (15 atoms): 14 s on 4 vCPUs (AMD EPYC).", "r²SCAN single point, 9 runs (15 atoms): from 9 s (144 k-points, light settings) to 27 s (84 k-points, spin-polarised, light settings) on 4 vCPUs (AMD EPYC), summing to 2.4 min.", "r²SCAN single point, 25 runs (spin-polarised): from 8 s (15 atoms, 100 k-points, light settings) to 55 s (30 atoms, 288 k-points) on 16 vCPUs (AMD EPYC), summing to 7.2 min.", "r²SCAN relaxation, 2 runs (15 atoms, spin-polarised): 15 s (240 k-points, 5 steps) and 28 s (180 k-points, 10 steps) on 16 vCPUs (AMD EPYC).", "r²SCAN single point with band energies, 4 runs (30 atoms, spin-polarised): from 16 s (36 k-points, bands at 13 k-points) to 73 s (108 k-points, bands at 104 k-points) on 16 vCPUs (AMD EPYC), summing to 3.0 min.", "r²SCAN+SOC single point with band energies (30 atoms, 36 k-points, bands at 13 k-points): 3.6 min on 16 vCPUs (AMD EPYC).", "Together these used 4.0 vCPU-hours."]}}